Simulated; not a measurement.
{"subject": "Segregation of Cu to the coincidence interface of Ir(111) with two sheets of graphene", "series": ["Guests at the coincidence interface of Ir(111) with two sheets of graphene, in which the guest changes", "Cu at the interfaces of Ir (fcc), in which the other material or the faces that meet changes"], "method": "Plane-wave PAW r²SCAN+rVV10, at a cutoff of 570 eV, with no spin–orbit coupling, zero-point energy or entropy. The periodic cell has 142 sites and one guest for every 0.83 nm² of the interface, 9.8 Å from its images. Its size is fixed, and its second interface, whose atoms are held, is 14.4 Å away across the Ir. The learned potential PET-MAD proposed forms at the interface from 25 starts. r²SCAN+rVV10 relaxed 10 of those forms, mostly the likeliest to be lowest. The perfect crystal, in a cell of 108 sites, was searched likewise. The starts had the guest both on sites and in holes, and an atom that it replaces goes to the perfect crystal. A guest beside a vacancy wasn't tried, and a large one may lie lower there. Nor was it tried on the sites of the C or inside that, where it may lie lower. Relaxations ran to 0.015 eV/Å, looser than the program's default, on 6 k-points with a Gaussian smearing of 0.25 eV. Each energy is a single point on 36 k-points, at a smearing of 0.15 eV, with a search for lower electronic states, extrapolated to no smearing. In those the program solves a few k-points and interpolates to the rest, which isn't its default, and the search's trials take a coarser mesh. The other cells' meshes are about as dense. The other methods are such single points on r²SCAN+rVV10's lowest structures, scaled to their own volume of Ir: rev-vdW-DF2 (390 eV, lengths × 1.0068) and RPBE+D4 (390 eV, lengths × 0.9969). Neighbours are an element's atoms up to 1.25 times as far as its nearest. A segregation energy is a form's energy less that of the guest's lowest form in the perfect crystal, so a negative one means that the interface binds it. Whether the guest would dissolve or precipitate isn't tested.", "known_errors": "In our tests on 6 cases at interfaces, twice the area moved the lowest segregation energy by 0.04 eV on average (8% of the mean size, and at most 0.11 eV), and the change in the work of separation by 0.07 eV on average (8% of the mean size, and at most 0.18 eV). Harder searches on other potentials found a form over 0.05 eV lower, in the bulk or at the interface, in none of 20 random cases, and on the faces in 4 of 20. None of those tests had a compound wire or SiO2. ", "lab_check": "Too few measurements could be compared to pass or fail our segregation energies at interfaces. Against the only one, a loosely measured enthalpy at Al's interface with Al₂O₃, r²SCAN bound the guest too weakly, by 57% of the measured size.", "clean_interface": {"method": "r²SCAN+rVV10", "surface_cells_of_wire_and_partner": [13, 16], "angle_between_their_shortest_lattice_vectors_deg": 13.9, "wire_strain_percent": 0, "partner_principal_strains_percent": [-0.5, -0.5], "wire_thickness_A": 14.4, "partner_thickness_A": 6.8, "wire_atoms_in_a_full_layer": 13, "wire_atoms_added_at_the_interface": 0, "wires_outer_layers": [{"atoms": 13, "spacing_from_the_partners_first_layer_A": 3.46}], "pairs_across_the_interface": {"Ir-C": {"shortest_A": 3.44}}, "work_of_separation_J_m2": 0.58, "work_of_parting_one_layer_within_the_wire_J_m2": 6.01, "found_by": "learned potentials' searches over translations and the number of the wire's atoms, with the lowest forms relaxed in r²SCAN+rVV10. The orientation and termination were chosen, and the interface was kept sharp."}, "in_the_perfect_crystal": [{"form": "in place of Ir", "r²SCAN+rVV10": {"site_without_the_guest": {"neighbours": "12 Ir at a mean 2.71 Å", "Voronoi_volume_A3": 14.1}, "guest_to_neighbours_A": {"Ir": [2.7, 2.7, 2.71, 2.71, 2.71, 2.71, 2.71, 2.71, 2.71, 2.71, 2.71, 2.71]}, "guest_Voronoi_volume_A3": 14.0, "largest_move_of_the_host_A": 0.01, "guest_Bader_charge_e": 0.39, "guest_Hirshfeld_moment_muB": 0.0}, "rev-vdW-DF2": {"guest_Hirshfeld_moment_muB": 0.0}, "RPBE+D4": {"guest_Hirshfeld_moment_muB": 0.0}}], "at_the_interface": [{"form": "in place of Ir, 1.7 Å from the plane (the roomiest site)", "such_places_per_nm2": 3.63, "r²SCAN+rVV10": {"site_without_the_guest": {"neighbours": "9 Ir at a mean 2.70 Å and 9 C at a mean 3.96 Å", "Voronoi_volume_A3": 17.5}, "guest_to_neighbours_A": {"Ir": [2.72, 2.72, 2.73, 2.73, 2.73, 2.73, 2.73, 2.73, 2.73], "C": [3.52, 3.59, 3.62, 3.75, 3.78, 3.84, 4.14, 4.24, 4.32]}, "guest_Voronoi_volume_A3": 17.7, "largest_move_of_the_host_A": 0.03, "guest_Bader_charge_e": 0.32, "guest_Hirshfeld_moment_muB": 0.0, "segregation_energy_eV": -0.37}, "rev-vdW-DF2": {"guest_Hirshfeld_moment_muB": 0.0}, "RPBE+D4": {"guest_Hirshfeld_moment_muB": 0.0}}, {"form": "in place of Ir, 1.7 Å from the plane", "such_places_per_nm2": 3.63, "r²SCAN+rVV10": {"site_without_the_guest": {"neighbours": "9 Ir at a mean 2.70 Å and 9 C at a mean 3.95 Å", "Voronoi_volume_A3": 17.4}, "guest_to_neighbours_A": {"Ir": [2.72, 2.73, 2.73, 2.73, 2.73, 2.73, 2.73, 2.73, 2.73], "C": [3.44, 3.54, 3.64, 3.82, 3.89, 3.98, 3.98, 4.13]}, "guest_Voronoi_volume_A3": 17.7, "largest_move_of_the_host_A": 0.08, "guest_Bader_charge_e": 0.32, "guest_Hirshfeld_moment_muB": 0.0, "segregation_energy_eV": -0.36}}, {"form": "in place of Ir, 1.7 Å from the plane", "such_places_per_nm2": 3.63, "r²SCAN+rVV10": {"site_without_the_guest": {"neighbours": "9 Ir at a mean 2.70 Å and 9 C at a mean 3.95 Å", "Voronoi_volume_A3": 17.4}, "guest_to_neighbours_A": {"Ir": [2.72, 2.73, 2.73, 2.73, 2.73, 2.73, 2.73, 2.73, 2.73], "C": [3.42, 3.45, 3.76, 3.81, 3.87, 3.95, 4.09, 4.11]}, "guest_Voronoi_volume_A3": 17.7, "largest_move_of_the_host_A": 0.06, "guest_Bader_charge_e": 0.32, "guest_Hirshfeld_moment_muB": 0.0, "segregation_energy_eV": -0.36}}, {"form": "in place of Ir, 1.7 Å from the plane", "such_places_per_nm2": 3.63, "r²SCAN+rVV10": {"site_without_the_guest": {"neighbours": "9 Ir at a mean 2.70 Å and 9 C at a mean 3.95 Å", "Voronoi_volume_A3": 17.4}, "guest_to_neighbours_A": {"Ir": [2.72, 2.72, 2.73, 2.73, 2.73, 2.73, 2.73, 2.73, 2.73], "C": [3.37, 3.56, 3.61, 3.81, 3.94, 3.99, 4.14, 4.14, 4.21]}, "guest_Voronoi_volume_A3": 17.7, "largest_move_of_the_host_A": 0.07, "guest_Bader_charge_e": 0.32, "guest_Hirshfeld_moment_muB": 0.0, "segregation_energy_eV": -0.35}}, {"form": "in place of Ir, 1.7 Å from the plane", "such_places_per_nm2": 1.21, "r²SCAN+rVV10": {"site_without_the_guest": {"neighbours": "9 Ir at a mean 2.70 Å and 10 C at a mean 4.00 Å", "Voronoi_volume_A3": 17.4}, "guest_to_neighbours_A": {"Ir": [2.73, 2.73, 2.73, 2.73, 2.73, 2.73, 2.73, 2.73, 2.73], "C": [3.35, 3.63, 3.63, 3.65, 4.13, 4.13, 4.15, 4.15, 4.17, 4.17]}, "guest_Voronoi_volume_A3": 17.7, "largest_move_of_the_host_A": 0.04, "guest_Bader_charge_e": 0.32, "guest_Hirshfeld_moment_muB": 0.0, "segregation_energy_eV": -0.35}}, {"form": "in place of Ir, 3.9 Å from the plane", "such_places_per_nm2": 3.63, "r²SCAN+rVV10": {"site_without_the_guest": {"neighbours": "12 Ir at a mean 2.70 Å", "Voronoi_volume_A3": 13.9}, "guest_to_neighbours_A": {"Ir": [2.66, 2.66, 2.66, 2.68, 2.68, 2.68, 2.71, 2.71, 2.71, 2.71, 2.71, 2.71]}, "guest_Voronoi_volume_A3": 13.7, "largest_move_of_the_host_A": 0.05, "guest_Bader_charge_e": 0.43, "guest_Hirshfeld_moment_muB": 0.0, "segregation_energy_eV": -0.33}}, {"form": "in place of Ir, 3.9 Å from the plane (the tightest site)", "such_places_per_nm2": 3.63, "r²SCAN+rVV10": {"site_without_the_guest": {"neighbours": "12 Ir at a mean 2.70 Å", "Voronoi_volume_A3": 13.9}, "guest_to_neighbours_A": {"Ir": [2.66, 2.66, 2.66, 2.68, 2.68, 2.68, 2.71, 2.71, 2.71, 2.71, 2.71, 2.71]}, "guest_Voronoi_volume_A3": 13.7, "largest_move_of_the_host_A": 0.09, "guest_Bader_charge_e": 0.43, "guest_Hirshfeld_moment_muB": 0.0, "segregation_energy_eV": -0.33}}], "lowest_form": {"segregation_energy_eV": {"r²SCAN+rVV10": -0.37, "rev-vdW-DF2": -0.39, "RPBE+D4": -0.48}, "agreement": "The methods agree on the sign. In r²SCAN+rVV10, rev-vdW-DF2 and RPBE+D4 the interface binds the guest. They span 0.11 eV, or 23% of the largest."}, "cohesion": {"method": "The cell is parted between its two materials by 13 Å of vacuum, with a dipole correction, and relaxed. The change in the work of separation is the guest's energy on the faces less that in its lowest form at the interface (Rice and Wang's measure), so a positive one strengthens it and a negative one embrittles it. This is ideal brittle parting, with no plasticity, and it matters only as far as the guest gathers there. r²SCAN+rVV10 relaxed 5 of the potential's forms on the faces. The two materials stay joined at the cell's second interface.", "lab_check": "This sort missed its lab check, of the sign of a guest's effect on adhesion. With the guest in the lowest form that counted on either face, r²SCAN (in some cases r²SCAN+rVV10) had the right sign in 12 of 13 cases where it lowers a measured adhesion, and in 6 of 11 where it raises one (3 of 11 before we found values on oxides' faces unsound, and stopped counting them). With the guest kept on the wire's face those were 9 of 13 and 9 of 11. Most of the measurements are loose, and a bare face can be far more reactive than a real one.", "with_the_guest_on_the_face_of_the_wire": {"form": "in place of Ir, in the outermost plane of the face of Ir", "r²SCAN+rVV10": {"site_without_the_guest": {"neighbours": "9 Ir at a mean 2.70 Å"}, "guest_to_neighbours_A": {"Ir": [2.73, 2.73, 2.73, 2.73, 2.73, 2.73, 2.73, 2.73, 2.73]}, "largest_move_of_the_host_A": 0.12, "guest_Bader_charge_e": 0.33, "guest_Hirshfeld_moment_muB": 0.0, "change_in_work_function_eV": -0.03, "segregation_energy_eV": -0.38}, "rev-vdW-DF2": {"guest_Hirshfeld_moment_muB": 0.0}, "RPBE+D4": {"guest_Hirshfeld_moment_muB": 0.0}, "change_in_work_of_separation_eV_per_guest": {"r²SCAN+rVV10": -0.01, "rev-vdW-DF2": -0.01, "RPBE+D4": -0.05}, "at_this_coverage": {"r²SCAN+rVV10": {"J_m2": 0.0, "percent_of_the_clean_work": -0.3}}, "agreement": "In r²SCAN+rVV10, rev-vdW-DF2 and RPBE+D4 the value is within 0.05 eV of zero."}, "with_the_guest_on_the_face_of_the_other_material": {"form": "added, 2.1 Å beyond the outermost plane of the face of C", "r²SCAN+rVV10": {"guest_to_neighbours_A": {"C": [2.14, 2.15]}, "largest_move_of_the_host_A": 0.11, "guest_Bader_charge_e": 0.19, "guest_Hirshfeld_moment_muB": 0.67, "change_in_work_function_eV": 0.01, "segregation_energy_eV": 2.98}, "rev-vdW-DF2": {"guest_Hirshfeld_moment_muB": 0.6}, "RPBE+D4": {"guest_Hirshfeld_moment_muB": 0.62}, "change_in_work_of_separation_eV_per_guest": {"r²SCAN+rVV10": 3.35, "rev-vdW-DF2": 3.03, "RPBE+D4": 3.48}, "at_this_coverage": {"r²SCAN+rVV10": {"J_m2": 0.65, "percent_of_the_clean_work": 111.8}}, "agreement": "The methods agree on the sign. In r²SCAN+rVV10, rev-vdW-DF2 and RPBE+D4 it raises the work of this parting, which isn't the easiest. They span 0.45 eV, or 13% of the largest."}}, "structure": {"about": "The lowest form at the interface, relaxed in r²SCAN+rVV10, in Å, from the guest outwards. The interface is normal to z.", "cell": [[9.488, 2.348, 0.0], [-6.777, 7.043, 0.0], [0.0, 0.0, 21.22]], "atoms": "Cu 0.00 0.00 0.00; Ir -1.34 0.78 -2.24; Ir 1.37 2.36 -0.09; Ir 1.36 -2.36 -0.09; Ir -2.72 0.00 -0.09; Ir -1.37 -2.36 -0.09; Ir 0.00 -1.55 -2.24; Ir -1.35 2.37 -0.09; Ir 1.35 0.77 -2.24; Ir 2.73 -0.01 -0.09; C -0.66 -0.77 3.37; C -1.00 0.60 3.39; C 0.69 -1.16 3.36; C 0.01 1.58 3.40; C 1.71 -0.18 3.37; Ir -2.69 -1.56 -2.24; Ir 0.00 3.11 -2.24; Ir 2.70 -1.56 -2.24; C 1.37 1.19 3.39; C -1.68 -1.74 3.36; C -2.36 0.99 3.38; C 1.03 -2.53 3.35; C -0.32 2.95 3.40; C 3.06 -0.57 3.36; C 2.39 2.17 3.38; Ir -4.06 2.36 -0.08; Ir 4.07 -2.36 -0.08; Ir -4.06 0.78 -2.25; Ir 2.71 3.13 -2.25; Ir 1.36 -3.91 -2.25; Ir -2.71 3.13 -2.26; Ir -1.35 -3.91 -2.26; Ir -1.35 -0.78 -4.45; Ir 0.00 1.56 -4.45; Ir 1.36 -0.78 -4.45; Ir 4.07 0.78 -2.26; C -3.03 -1.35 3.37; C -3.37 0.02 3.37; C -1.34 -3.12 3.36; C 0.01 -3.51 3.35; C -2.70 2.36 3.38; C -1.68 3.34 3.39; C 2.39 -2.92 3.35; C 3.40 -1.94 3.36; C 0.69 3.93 3.39; C 2.05 3.54 3.38; C 4.08 0.41 3.37; C 3.74 1.78 3.37; Ir -5.41 -0.02 -0.08; Ir 5.41 0.01 -0.08; Ir -2.71 1.57 -4.45; Ir 0.00 -3.13 -4.45; Ir 2.72 1.56 -4.45; C -4.73 0.41 3.36; C -4.05 2.75 3.36; Ir -4.06 -0.78 -4.45; Ir 1.36 3.91 -4.45; Ir -1.35 3.91 -4.45; Ir -2.71 -3.13 -4.45; Ir 2.71 -3.13 -4.45; Ir 5.43 -1.57 -2.25; Ir 4.07 -0.78 -4.45; C 4.76 -2.33 3.37; C -5.07 1.78 3.36; C 5.44 0.02 3.36; Ir 0.00 0.00 -6.67; C 0.34 0.19 6.73; C -0.68 -0.78 6.72; C 5.77 -1.35 3.37; C 0.00 1.56 6.74; C 1.70 -0.20 6.72; C -2.03 -0.39 6.72; C -0.34 -2.15 6.70; C -1.35 1.96 6.73; C 2.03 -1.57 6.70; Ir -5.42 1.56 -4.44; Ir -6.79 2.34 -0.08; Ir 6.80 -2.34 -0.08; C -2.37 0.98 6.72; Ir -1.35 2.35 -6.68; Ir -1.35 -2.35 -6.68; Ir -2.71 0.00 -6.68; Ir 1.36 2.35 -6.68; Ir 2.71 0.00 -6.68; Ir 1.36 -2.35 -6.68; C 1.02 -2.54 6.68; C 1.02 2.54 6.73; C 2.71 0.78 6.72; C 2.37 2.15 6.72; C -3.05 -1.37 6.72; C -1.35 -3.13 6.70; C -6.42 2.17 3.36; C -1.69 3.33 6.72; C -2.71 -2.74 6.72; C 3.39 -1.96 6.70; C -3.73 1.37 6.70; C 0.68 3.91 6.72; C 1.36 -3.91 6.67; C 4.07 0.39 6.72; C 7.13 -1.75 3.37; C -4.40 -0.98 6.72; C 4.41 -0.98 6.72; C -1.01 -4.50 6.70; Ir -4.06 2.34 -6.67; Ir 4.07 -2.35 -6.68; C -4.74 0.39 6.70; C -4.06 2.74 6.68; C 3.73 -3.33 6.70; Ir -5.43 0.00 -6.67; Ir 5.42 0.00 -6.68; C 5.76 -1.37 6.72; Ir 0.00 -1.56 -8.88; Ir -1.35 0.78 -8.88; Ir 1.36 0.78 -8.88; C -6.10 0.78 6.70; Ir 0.00 3.13 -8.88; Ir -2.71 -1.56 -8.88; Ir 2.71 -1.57 -8.88; C 6.10 -2.74 6.72; C -6.44 2.15 6.68; Ir 1.36 -3.91 -8.87; Ir -4.07 0.78 -8.87; Ir 2.71 3.13 -8.87; Ir -6.77 2.36 -6.67; Ir -2.71 3.13 -8.88; Ir -1.35 -3.91 -8.88; Ir 4.07 0.78 -8.88; Ir 6.78 -2.35 -6.68; Ir 0.00 1.56 10.17; Ir -1.35 -0.78 10.17; Ir 1.36 -0.78 10.17; Ir 5.42 -1.56 -8.88; Ir 2.71 1.57 10.17; Ir -2.71 1.56 10.17; Ir 0.00 -3.13 10.17; Ir -1.35 3.91 10.17; Ir -2.71 -3.13 10.17; Ir -4.07 -0.78 10.17; Ir 4.07 -0.79 10.17; Ir 1.36 3.92 10.17; Ir 2.71 -3.13 10.17; Ir -5.42 1.57 10.17"}, "run_times": ["r²SCAN+rVV10 stresses of the perfect crystal, for its lattice, in the DFT code (1 atoms): 8 s on 16 vCPUs (AMD EPYC).", "relaxations with the learned potential PET-MAD, which propose the guest's sites, 3 runs (108 to 142 atoms): 94 to 166 s each on 16 vCPUs (AMD EPYC).", "r²SCAN+rVV10 relaxation, 15 runs (108 to 142 atoms): 224 to 1,649 s each on 8 vCPUs (AMD EPYC, AMD EPYC 9755, Intel Xeon).", "r²SCAN+rVV10 single point, with a search for lower electronic states, in the DFT code, 10 runs (108 to 142 atoms): 497 to 1,981 s each on 16 vCPUs (AMD EPYC, Intel Xeon).", "rev-vdW-DF2 stresses of the perfect crystal, for its lattice, in the DFT code (1 atoms): 9 s on 16 vCPUs (AMD EPYC).", "rev-vdW-DF2 single point, with a search for lower electronic states, in the DFT code, 2 runs (108 to 142 atoms): 193 to 807 s each on 16 vCPUs (AMD EPYC, AMD EPYC 9755).", "rev-vdW-DF2 single point, with a search for lower electronic states, in the DFT code, 3 runs (108 to 142 atoms): 17 to 24 s each on one H200.", "RPBE+D4 stresses of the perfect crystal, for its lattice, in the DFT code (1 atoms): 8 s on 16 vCPUs (AMD EPYC).", "RPBE+D4 single point, with a search for lower electronic states, in the DFT code, 2 runs (108 to 142 atoms): 153 to 724 s each on 16 vCPUs (AMD EPYC, Intel Xeon).", "RPBE+D4 single point, with a search for lower electronic states, in the DFT code, 3 runs (108 to 142 atoms): 20 to 22 s each on one H200.", "r²SCAN+rVV10 relaxation (142 atoms): 42 s on one H200.", "r²SCAN+rVV10 relaxation, 4 runs (142 to 143 atoms): 1,067 to 1,991 s each on 16 vCPUs (AMD EPYC, Intel Xeon).", "r²SCAN+rVV10 relaxation, 3 runs (142 to 143 atoms): 32 to 51 s each on one H100.", "r²SCAN+rVV10 single point, with a search for lower electronic states, in the DFT code (142 atoms): 64 s on one H200.", "r²SCAN+rVV10 single point, with a search for lower electronic states, in the DFT code, 4 runs (142 to 143 atoms): 67 to 158 s each on one H100.", "rev-vdW-DF2 single point, with a search for lower electronic states, in the DFT code, 2 runs (142 to 143 atoms): 31 s each on one H100.", "RPBE+D4 single point, with a search for lower electronic states, in the DFT code, 2 runs (142 to 143 atoms): 22 to 32 s each on one H100."]}